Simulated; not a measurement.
{"material": "amorphous C₆₁H₃₉ at 1.629 g/cm³", "family": "covalent amorphous films", "design": {"base": "C", "second": "H", "second_percent": 39, "third": null, "third_percent": 0, "fourth": null, "fourth_percent": 0, "packing": 64}, "nominal_atomic_percent": {"C": 61.0, "H": 39.0}, "method": "One cell of this glass, which learned potentials quenched from the melt and DFT then relaxed. One cell's values scatter about the glass's. Springs hindered gas molecules from forming while it was hot, and where there is Si they also hinder any O from bonding to C or H. The density is an input. So fast a quench leaves far more dangling bonds than a real film has, and the composition may really crystallise or unmix. VASP then calculated the cells in r²SCAN+rVV10 at one k-point, without spin. A cell counts as relaxed if no force is over 0.15 eV/Å. A learned potential proposes how the ions follow a strain or a field, and directions in which it slides are pinned. That can leave one cell's modulus a fifth too high. The moduli are Voigt's averages, an upper bound. Neighbours are counted within 0.4 Å of the sum of their covalent radii but not across four-membered rings, and their means are over the atoms other than hydrogen. The mean bond length averages each kind of bond's median, and leaves out bonds to hydrogen. The formation energy is from the elements' crystals and molecules, whose runs had their own cutoff and k-meshes, with no correction. The electrons' responses are plain r²SCAN's. The spectrum is of independent electrons on a finer mesh, with the empty bands raised by HSE06's shift. The index is at 633 nm, from ε∞ in a finite field, with that spectrum's dispersion. A defect's absorption can pull a cell's index below √ε∞.", "check_against_measurements": {"summary": "Against measurements on deposited films, at their measured densities, this method's mean error, and its root-mean-square error in a change, were: Young's modulus 15% high and 31% (9 cases, and 4 with no value); index 31% high and 76% (10 cases, and 7 with no value); dielectric constant κ 4% low and 23% (13 cases, and 1 with no value). Over amorphous materials of all sorts, they were 1% high and 2% for 50 bond lengths, and 1% high and 13% for 53 coordination numbers. The index did no better than predicting no change. No formation energy or thermal conductivity was compared.", "properties": {"Young's modulus": {"bar": "missed, with an error in a change of 31%, against a bar of 22% and 143% for predicting no change", "least_change_taken_as_resolved": "37%"}, "dielectric constant κ": {"bar": "missed, with an error in a change of 23%, against a bar of 15% and 40% for predicting no change", "least_change_taken_as_resolved": "27%"}, "mean bond length": {"bar": "missed, with an error in a change of 2.7% among films, against a bar of 2% and 22% for predicting no change", "least_change_taken_as_resolved": "4%"}, "mean coordination number": {"bar": "missed, with an error in a change of 13% (15% among films), against a bar of 10% and 69% for predicting no change", "least_change_taken_as_resolved": "17%"}}, "failed": {"refractive index": "an error in a change of 76%, against a bar of 3.5% and 18% for predicting no change"}}, "atoms_in_the_cell": {"C": 84, "H": 54}, "density_g_per_cm3": 1.629, "youngs_modulus_gpa": 111.577, "mean_coordination": 3.262, "mean_bond_length_angstrom": 1.442, "formation_energy_ev_per_atom": 0.133, "pressure_gpa": 0.527, "bulk_modulus_gpa": 69.554, "shear_modulus_gpa": 45.259, "failures": [], "structure_from_the_learned_potential": {"cubic_cell_side_angstrom": 10.272, "positions_angstrom": {"C": [[8.555, 4.285, 8.62], [1.125, 1.473, 9.054], [6.249, 2.594, 5.413], [5.963, 7.069, 2.844], [10.204, 7.976, 8.325], [8.303, 9.32, 7.34], [5.95, 9.329, 7.709], [6.616, 10.249, 1.874], [6.898, 1.428, 5.017], [6.074, 6.62, 0.333], [1.748, 7.291, 2.146], [2.908, 0.47, 7.508], [2.214, 8.811, 8.957], [3.482, 5.698, 0.279], [2.435, 7.808, 10.079], [1.53, 1.061, 7.786], [8.723, 5.283, 7.719], [2.953, 8.013, 5.972], [0.746, 1.255, 6.647], [1.616, 0.778, 2.33], [4.927, 4.947, 6.534], [8.339, 7.062, 9.414], [3.139, 6.963, 2.419], [4.624, 8.964, 7.483], [1.717, 4.031, 6.93], [0.791, 4.261, 3.152], [3.981, 6.385, 1.464], [7.372, 7.2, 2.763], [5.069, 7.375, 3.969], [2.664, 6.383, 9.695], [0.572, 7.762, 5.656], [9.634, 2.583, 0.059], [8.194, 6.728, 7.96], [7.517, 0.81, 1.28], [9.082, 7.898, 7.369], [2.303, 4.439, 8.271], [7.785, 3.998, 9.766], [6.85, 8.188, 5.656], [6.555, 10.035, 8.896], [9.374, 7.308, 1.632], [4.352, 8.289, 6.258], [6.92, 3.745, 5.763], [5.386, 6.634, 1.572], [6.972, 8.965, 6.806], [1.228, 8.348, 7.952], [3.233, 3.75, 8.988], [8.272, 1.328, 5.183], [7.995, 0.102, 8.445], [8.244, 7.761, 5.071], [9.688, 7.362, 2.978], [1.302, 7.458, 4.478], [9.401, 4.704, 6.45], [8.004, 7.128, 1.498], [9.428, 7.78, 5.93], [8.434, 7.429, 3.73], [9.982, 3.869, 2.162], [3.834, 4.296, 10.225], [10.034, 1.573, 9.519], [2.012, 5.744, 8.651], [3.47, 9.553, 8.354], [0.268, 3.711, 6.726], [10.197, 2.404, 6.4], [2.695, 7.56, 4.684], [2.628, 1.585, 2.626], [8.194, 2.907, 0.243], [0.25, 3.558, 0.753], [0.792, 7.334, 3.219], [3.045, 1.945, 4.013], [7.439, 6.915, 0.242], [3.669, 7.297, 3.7], [1.613, 8.124, 6.624], [9.117, 0.339, 9.482], [9.655, 7.558, 9.575], [1.356, 7.636, 0.855], [8.967, 2.404, 5.681], [6.258, 2.957, 1.795], [7.332, 2.204, 1.103], [6.199, 4.928, 6.113], [10.259, 7.545, 0.579], [5.451, 7.927, 5.271], [8.702, 0.094, 0.674], [5.224, 0.214, 2.271], [8.408, 3.78, 5.58], [0.701, 0.226, 3.364]], "H": [[3.324, 8.161, 0.335], [2.194, 2.007, 4.692], [0.153, 1.038, 3.842], [7.898, 1.015, 7.846], [9.124, 3.404, 8.34], [9.228, 4.654, 2.079], [3.578, 3.649, 0.809], [4.377, 4.028, 6.658], [9.767, 5.515, 5.823], [2.9, 0.157, 6.466], [4.418, 5.863, 6.787], [1.286, 6.253, 8.056], [1.237, 3.377, 3.586], [6.931, 9.222, 1.949], [8.932, 9.847, 6.631], [3.716, 1.19, 4.436], [5.17, 2.625, 5.405], [4.608, 0.395, 1.382], [1.412, 0.546, 1.291], [3.564, 2.902, 4.038], [5.255, 2.651, 1.505], [6.537, 9.359, 9.755], [5.09, 1.078, 2.907], [9.583, 0.289, 1.28], [6.012, 0.661, 9.196], [9.83, 9.816, 9.291], [3.216, 1.998, 1.816], [6.355, 4.027, 1.631], [1.257, 3.154, 0.825], [4.924, 4.181, 10.16], [1.905, 1.712, 9.768], [5.489, 6.421, 9.715], [10.245, 9.803, 2.962], [1.949, 4.871, 6.26], [1.585, 4.837, 2.679], [1.255, 9.963, 4.135], [0.892, 0.578, 5.819], [8.757, 0.379, 5.017], [6.337, 0.571, 4.675], [8.495, 9.31, 0.773], [6.334, 2.784, 2.872], [0.395, 4.865, 3.964], [0.332, 4.494, 0.188], [7.165, 6.799, 7.621], [3.652, 1.274, 7.534], [3.575, 2.778, 8.667], [4.804, 9.621, 2.779], [9.46, 2.988, 2.543], [6.834, 4.475, 9.941], [6.738, 5.857, 6.004], [8.56, 4.112, 4.536], [2.27, 3.166, 6.565], [1.729, 9.648, 9.476], [3.968, 9.966, 9.236]]}}, "structure_relaxed_by_dft": {"cubic_cell_side_angstrom": 10.272, "positions_angstrom": {"C": [[8.528, 4.301, 8.605], [1.178, 1.504, 9.087], [6.223, 2.578, 5.439], [5.948, 7.03, 2.847], [10.21, 7.971, 8.317], [8.32, 9.337, 7.33], [5.959, 9.365, 7.689], [6.686, 10.258, 1.946], [6.882, 1.416, 5.008], [6.072, 6.54, 0.334], [1.749, 7.291, 2.131], [2.928, 0.493, 7.505], [2.222, 8.819, 8.945], [3.45, 5.675, 0.272], [2.439, 7.806, 10.061], [1.561, 1.106, 7.805], [8.697, 5.301, 7.708], [2.949, 8.022, 5.975], [0.722, 1.254, 6.684], [1.598, 0.742, 2.308], [4.876, 4.944, 6.522], [8.322, 7.071, 9.405], [3.132, 6.974, 2.403], [4.634, 8.98, 7.472], [1.71, 4.055, 6.875], [0.8, 4.235, 3.188], [3.965, 6.361, 1.45], [7.363, 7.181, 2.751], [5.069, 7.34, 3.964], [2.65, 6.376, 9.679], [0.574, 7.784, 5.641], [9.638, 2.635, 0.056], [8.179, 6.742, 7.937], [7.565, 0.828, 1.314], [9.074, 7.905, 7.358], [2.291, 4.45, 8.218], [7.743, 3.989, 9.738], [6.845, 8.198, 5.646], [6.563, 10.08, 8.882], [9.365, 7.304, 1.618], [4.355, 8.293, 6.253], [6.888, 3.736, 5.782], [5.379, 6.573, 1.573], [6.982, 8.999, 6.786], [1.22, 8.374, 7.944], [3.17, 3.715, 8.965], [8.262, 1.317, 5.167], [8.016, 0.126, 8.433], [8.244, 7.777, 5.052], [9.689, 7.377, 2.96], [1.304, 7.481, 4.467], [9.374, 4.71, 6.434], [7.994, 7.101, 1.489], [9.425, 7.786, 5.913], [8.418, 7.441, 3.712], [9.972, 3.892, 2.193], [3.75, 4.236, 10.239], [10.059, 1.622, 9.532], [2.038, 5.766, 8.58], [3.482, 9.561, 8.35], [0.25, 3.726, 6.702], [10.182, 2.403, 6.401], [2.695, 7.566, 4.673], [2.651, 1.516, 2.563], [8.188, 2.923, 0.233], [0.242, 3.626, 0.774], [0.788, 7.348, 3.199], [3.075, 1.925, 3.938], [7.436, 6.875, 0.227], [3.666, 7.283, 3.694], [1.619, 8.15, 6.61], [9.143, 0.374, 9.477], [9.643, 7.571, 9.562], [1.356, 7.626, 0.831], [8.952, 2.395, 5.682], [6.348, 2.999, 1.903], [7.372, 2.223, 1.141], [6.154, 4.922, 6.11], [10.252, 7.543, 0.562], [5.453, 7.911, 5.272], [8.719, 0.088, 0.656], [5.294, 0.172, 2.387], [8.383, 3.782, 5.589], [0.679, 0.277, 3.384]], "H": [[3.332, 8.145, 0.325], [2.228, 1.98, 4.626], [0.185, 1.138, 3.845], [7.923, 1.042, 7.832], [9.142, 3.435, 8.351], [9.218, 4.686, 2.148], [3.379, 3.632, 0.817], [4.32, 4.025, 6.652], [9.727, 5.525, 5.797], [2.898, 0.183, 6.459], [4.357, 5.865, 6.754], [1.408, 6.319, 7.92], [1.228, 3.324, 3.593], [6.981, 9.217, 1.927], [8.959, 9.868, 6.621], [3.769, 1.193, 4.371], [5.141, 2.586, 5.444], [4.627, 10.227, 1.535], [1.38, 0.464, 1.281], [3.577, 2.9, 3.935], [5.319, 2.749, 1.639], [6.522, 9.416, 9.753], [5.065, 1.164, 2.74], [9.613, 0.203, 1.27], [6.026, 0.724, 9.156], [9.872, 9.863, 9.28], [3.265, 1.845, 1.729], [6.488, 4.073, 1.77], [1.252, 3.216, 0.845], [4.83, 4.035, 10.245], [1.957, 1.635, 9.841], [5.488, 6.328, 9.715], [10.175, 9.876, 3.024], [1.925, 4.896, 6.197], [1.608, 4.804, 2.723], [1.231, 10.023, 4.168], [0.819, 0.51, 5.9], [8.747, 0.364, 5.0], [6.315, 0.555, 4.679], [8.452, 9.31, 0.696], [6.457, 2.77, 2.972], [0.423, 4.825, 4.025], [0.318, 4.578, 0.232], [7.148, 6.83, 7.592], [3.693, 1.282, 7.528], [3.547, 2.764, 8.615], [5.018, 9.719, 3.158], [9.446, 2.996, 2.55], [6.763, 4.424, 9.896], [6.69, 5.855, 6.006], [8.52, 4.124, 4.537], [2.265, 3.193, 6.497], [1.741, 9.664, 9.466], [3.979, 9.968, 9.24]]}}, "run_times": ["melt and quenches on learned NEPs in LAMMPS, and an anneal on PET-MAD-S 1.6, 6 runs (138 to 139 atoms): 6,559 to 9,698 s each on 4 vCPUs (AMD EPYC, Intel Xeon).", "r²SCAN+rVV10 relaxation in VASP, 5 runs (138 to 139 atoms): 298 to 2,368 s each on 16 vCPUs (AMD EPYC, Intel Xeon).", "r²SCAN response to a field in VASP, with no result, 2 runs: 115 to 4,505 s each on 16 vCPUs (AMD EPYC, Intel Xeon).", "r²SCAN+rVV10 elastic constants in VASP, 5 runs (138 to 139 atoms): 799 to 1,213 s each on 16 vCPUs (AMD EPYC, Intel Xeon).", "HSE06 levels in VASP, 4 runs (138 to 139 atoms): 64 to 810 s each on 16 vCPUs (AMD EPYC, Intel Xeon).", "r²SCAN optical spectrum in VASP, 4 runs (138 to 139 atoms): 229 to 710 s each on 16 vCPUs (AMD EPYC, Intel Xeon).", "r²SCAN response to a field in VASP, 2 runs (139 atoms): 1,543 to 2,872 s each on 16 vCPUs (AMD EPYC, Intel Xeon).", "r²SCAN+rVV10 force constants in VASP, 2 runs (139 atoms): 677 to 695 s each on 16 vCPUs (AMD EPYC)."]}